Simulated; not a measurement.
{"formula": "YBiSe3", "space_group": "P2_1/m", "property": "lattice thermal conductivity", "of": {"temperature_K": 600}, "method": {"name": "the phonons' Boltzmann equation with three-phonon, four-phonon and isotope scattering, and wave-like tunnelling between branches, on forces from r²SCAN+rVV10", "program": "The DFT code, phono3py 4.13 and FourPhonon 1.3, with our own scripts for the force constants", "known_error": "In our test of r²SCAN near 300 K on 7 crystals with such strongly damped phonons, it was typically a factor of 1.4 from the measured value, and mostly too low."}, "notes": ["The crystal is taken as perfectly ordered, and any mixing of its elements on one kind of site, as in a solid solution, would usually lower the conductivity, and greatly if their masses differ widely.", "The conductivity is a mean over directions, for the perfect lattice as it is at 0 K, whether or not that survives to this temperature.", "The force constants were fitted to the forces in 142 randomly displaced supercells, with Born charges found by perturbation theory with r²SCAN.", "The strongest bonds set the cubic forces' share, which says little of a loosely held atom.", "The carriers' medians are weighted by the heat that each mode carries, and that of the free path needn't be the product of the other two. These medians follow whichever modes still carry the heat, so more scattering can raise them.", "The carriers' speed along a direction is only its part that way, and the figures that name no direction are of the mean.", "Branches are counted from the lowest at each wavevector.", "The phonons' mesh has 945 wavevectors, and a listed mode's share of the heat is that of all its equivalent wavevectors together. The modes nearest Γ also stand for the longer waves that the mesh misses, so their shares, and those of the lowest frequencies, depend on the mesh. The four-phonon rates are sampled at random, so the lifetime and share of a mode that is scattered mostly that way can be far off.", "Tunnelling between branches is in the conductivity, and is left out of the shares of the heat and of the medians.", "An element's sites are numbered in the order in which the structure lists them.", "Wavevectors q are in the reciprocal axes of the conventional cell.", "The vibrations are calculated without spin–orbit coupling, which can shift them with such heavy atoms.", "The remaining notes are on the crystal's structure and ground state.", "Without spin–orbit coupling, the gap in r²SCAN+rVV10 of a compound of Pb, Bi or Po can be far wider than the real one, as it is in PbTe and Bi₂Te₃.", "With spin–orbit coupling a gap in r²SCAN+rVV10 is usually too narrow, so it needn't be nearer the real one than the gap without."], "caution": "Some of these results are doubtful; see the notes after them.", "structure": {"cell": {"a": 7.117, "b": 4.118, "c": 10.389, "beta": 100.81}, "sites": [["Y", "2e", 0.235, 0.25, 0.4784], ["Bi", "2e", 0.3505, 0.25, 0.8555], ["Se", "2e", 0.5559, 0.25, 0.3531], ["Se", "2e", 0.748, 0.25, -0.0154], ["Se", "2e", 0.9761, 0.25, 0.6638]], "relaxed_in": "r²SCAN+rVV10", "starting_structure": "a calculated one from the Alexandria database"}, "values": {"conductivity_W_per_m_K": 0.9, "conductivity_by_axis_W_per_m_K": {"a": 0.68, "b": 1.3, "c": 0.65}, "principal_conductivities_W_per_m_K": [0.54, 0.85, 1.3], "isotopically_pure_conductivity_W_per_m_K": 0.9, "conductivity_in_100_nm_grains_W_per_m_K": 0.72, "conductivity_by_axis_within_one_100_nm_grain_W_per_m_K": {"a": 0.52, "b": 1.1, "c": 0.48}, "frequency_below_which_heat_is_carried_in_100_nm_grains_cm-1": {"50%": 33, "90%": 124}, "percent_of_heat_by_the_lowest_three_branches_in_100_nm_grains": 58, "lattice_thermal_diffusivity_mm2_per_s": 0.66, "isochoric_heat_capacity_MJ_per_m3_K": 1.37, "heat_carriers": {"median_free_path_nm": 16, "median_speed_km_per_s": 1.5, "median_lifetime_ps": 10, "percent_of_heat_capacity_that_carries_half_the_heat": 0.8}, "heat_carriers_along_the_best_direction": {"median_speed_km_per_s": 1.2, "median_lifetime_ps": 5.4, "percent_of_heat_capacity_that_carries_half_the_heat": 1.6}, "heat_carriers_along_the_worst_direction": {"median_speed_km_per_s": 0.94, "median_lifetime_ps": 20, "percent_of_heat_capacity_that_carries_half_the_heat": 0.18}, "frequency_below_which_heat_is_carried_cm-1": {"50%": 24, "90%": 103}, "percent_of_heat_by_frequency_cm-1": {"0 to 20": 38, "20 to 40": 29, "40 to 60": 9, "60 to 80": 8, "80 to 100": 5, "100 to 120": 2, "120 to 140": 2, "140 to 160": 1, "over 160": 5}, "percent_of_heat_by_branch": {"1": 24, "2": 24, "3": 20, "4": 3, "5": 4, "6": 3, "7 to 30": 22}, "modes_that_carry_the_most_heat": [{"branch": 3, "at": "q = (0, 0, 1/7)", "equivalent_wavevectors": 2, "frequency_cm-1": 15, "speed_km_per_s": 3.4, "lifetime_ps": 41, "percent_of_heat": 3.0}, {"branch": 2, "at": "q = (0, 1/15, 1/7)", "equivalent_wavevectors": 4, "frequency_cm-1": 14, "speed_km_per_s": 1.9, "lifetime_ps": 50, "percent_of_heat": 2.5}, {"branch": 3, "at": "q = (1/9, 0, 0)", "equivalent_wavevectors": 2, "frequency_cm-1": 16, "speed_km_per_s": 2.9, "lifetime_ps": 38, "percent_of_heat": 2.5}, {"branch": 3, "at": "q = (0, 1/15, 0)", "equivalent_wavevectors": 2, "frequency_cm-1": 19, "speed_km_per_s": 3.4, "lifetime_ps": 24, "percent_of_heat": 2.3}, {"branch": 2, "at": "q = (1/9, 0, −1/7)", "equivalent_wavevectors": 2, "frequency_cm-1": 9, "speed_km_per_s": 1.7, "lifetime_ps": 100, "percent_of_heat": 2.1}, {"branch": 2, "at": "q = (1/9, 1/15, 0)", "equivalent_wavevectors": 4, "frequency_cm-1": 14, "speed_km_per_s": 1.7, "lifetime_ps": 50, "percent_of_heat": 2.0}, {"branch": 1, "at": "q = (0, 1/15, 1/7)", "equivalent_wavevectors": 4, "frequency_cm-1": 11, "speed_km_per_s": 1.6, "lifetime_ps": 52, "percent_of_heat": 1.7}, {"branch": 1, "at": "q = (0, 0, 1/7)", "equivalent_wavevectors": 2, "frequency_cm-1": 6, "speed_km_per_s": 1.5, "lifetime_ps": 110, "percent_of_heat": 1.6}], "heat_capacity_weighted_anharmonic_linewidth_percent_of_frequency": 5.2, "cubic_forces_at_classical_thermal_displacements_percent_of_harmonic": 28, "four_phonon_percent_of_heat_carrying_phonons_scattering": 16, "tunnelling_percent_of_conductivity": 19}, "ground_state": {"method": "r²SCAN+rVV10", "program": "dft", "energy_above_hull_meV_per_atom": 36, "magnetic_order": "none"}, "notes_on_the_results": {"notes": ["The direction of the lowest principal value lies 37° from c.", "The conductivity would be 16% higher without four-phonon scattering, and 1% lower in the relaxation-time approximation.", "Our own correction for the longest sound waves, which phono3py's mesh samples poorly, gives 11% of the conductivity.", "The grains' walls are taken to scatter every phonon. The conductivity in grains includes 0.17 W/(m K) of tunnelling, which was calculated again with the walls' scattering added to the modes' widths. The values by axis within one grain include tunnelling.", "Tunnelling isn't calculated again for the mean values without four-phonon scattering and with one isotope of each element, but is held at 0.17 W/(m K).", "By the fitted force constants, the lowest optical mode at Γ is 38 cm⁻¹, moving the atoms mostly along b, with 42% of its kinetic energy on Bi, 34% on Se (21% on Se3) and 24% on Y; and the lowest mode of the waves that double the cell, at q = (0, 0, 1/2), is 19 cm⁻¹, with 49% of its kinetic energy on Se (18% on Se1 and 17% on Se3), 30% on Bi and 21% on Y. Under 40 cm⁻¹ the fit can be off by tens of cm⁻¹, and can hide a weak instability. A mode can be low because its atoms are heavy, so these shares needn't show which atom is held most loosely.", "At 600 K its phonons are strongly damped. Heat then also shifts their frequencies, which is left out, and can change the value by a third or more.", "A separate calculation of its harmonic spectrum, by frozen waves, found no imaginary mode at its own wavevectors."]}, "run_times": {"this_property": ["Drawing of randomly displaced supercells: 1 s on 4 vCPUs (AMD EPYC).", "r²SCAN+rVV10 single point, 146 runs: from 7 s (30 atoms, 8 k-points) to 58 s (50 atoms, 24 k-points) on 16 vCPUs, summing to 38 min.", "r²SCAN DFPT permittivity and Born charges with their ground state (10 atoms, 48 k-points, further k-points of its own for the field's response): 46 s on 16 vCPUs (AMD EPYC).", "phono3py and FourPhonon, phonon Boltzmann transport with three-phonon scattering and randomly sampled four-phonon processes, after a fit of force constants to given forces (10 atoms, 945 three-phonon q-points): 5.9 min on 16 vCPUs (AMD EPYC).", "Together these used 12 vCPU-hours."]}}